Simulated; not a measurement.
{"formula": "SrYIn2", "space_group": "P4/mmm", "property": "Bader charges", "method": {"name": "r²SCAN, with Bader's analysis of the density", "program": "our DFT code", "known_error": "In our tests on over 100 crystals, our DFT code's and VASP's mean charges of an element differed by 0.01 e in the median, and by about 0.3 e at most, in perchlorates, where our DFT code's match a calculation with all the electrons."}, "notes": ["A Bader charge is not an oxidation state: in a salt it's usually smaller, and in an alloy it also counts how the atoms share the space.", "Our own script averages the atoms' charges, and gives any maximum of the density on a bond between two like atoms of a non-metal or metalloid to those atoms.", "Electrons between the atoms, as in an electride, count as an atom's unless the density has a maximum there."], "caution": "The crystal's structure or ground state is in some doubt; see the notes after the results.", "structure": {"cell": {"a": 5.565, "c": 3.803}, "sites": [["Sr", "1a", 0, 0, 0], ["Y", "1c", 0.5, 0.5, 0], ["In", "2e", 0, 0.5, 0.5]], "relaxed_in": "r²SCAN", "starting_structure": "a calculated one from the Alexandria database"}, "values": {"mean_charges_e": {"Sr": 1.24, "Y": 1.47, "In": -1.36}, "mean_basin_volumes_Å3": {"Sr": 20.0, "Y": 20.1, "In": 38.9}}, "ground_state": {"method": "r²SCAN", "program": "our DFT code", "energy_above_hull_meV_per_atom": 73, "magnetic_order": "none"}, "notes_on_the_results": {"notes": ["The remaining notes are on the crystal's structure and ground state.", "The crystal's relaxation began in space group Cmmm with 4 atoms in the primitive cell, and ended within 0.03 Å of the higher symmetry of space group P4/mmm.", "Another structure of this formula, one from Alexandria in space group P4/mmm too but with its atoms arranged differently, lies 55 meV per atom below the crystal."]}, "run_times": {"this_property": ["Our DFT code, r²SCAN single point with Bader charges (4 atoms, 1,728 k-points): 34 s on 4 vCPUs (Intel Xeon)."]}}